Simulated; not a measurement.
{"formula": "LaMnCo2", "space_group": "Pmmn", "property": "magnetic ground state among collinear orders", "method": {"name": "r²SCAN", "program": "dft", "known_error": "On metals of V to Ni other than oxides and halides in our tests, it told rightly whether a magnet has a net moment or is an antiferromagnet in 82 of 96, made strong magnets' net moments 14% too large on average, and gave moments to 13 of 22 that have no magnetic order. Its competing phases and elements may have used any of our builds. Put on one zero, their energies agreed within 0.13 meV per atom in nine of ten, but about one magnetic run in fifty ended in another state."}, "notes": ["The moments are spins alone, and a site's is that within a sphere whose radius is about 0.4 of its atom's shortest bond.", "Moments that are too large can reverse the polarisation's sign, as they do in iron.", "r²SCAN puts the magnetic metals Cr, Fe and Co too low in energy beside many of their compounds, so one that has been made can seem unstable, most of all where that element is among its competing phases.", "In our tests r²SCAN made most magnetic metals' net moments too large, a few by over half. A weak moment can be several times too large, and even a large one may not be real."], "caution": "Some of these results are doubtful; see the notes after them.", "values": {"magnetic_order": "ferromagnetic", "kind_of_order_is_decided_in_this_method": true, "net_moment_μB_per_formula_unit": 6.15, "magnetisation_T": 0.93, "site_moments_μB": {"La": -0.19, "Mn": 3.42, "Co": 1.68}, "spin_polarisation_at_fermi_level_percent": -45, "list_of_orders": [{"order": "parallel spins", "energy_meV_per_magnetic_atom": 0}, {"order": "spins opposed in none of the Co–Co pairs at 2.42 Å, none of the Co–Mn pairs at 2.53 Å and all at 4.73 Å", "energy_meV_per_magnetic_atom": 10.7}, {"order": "spins opposed in 1/3 of the Co–Co pairs at 2.42 Å, none of the Co–Mn pairs at 2.53 Å and all at 4.73 Å", "energy_meV_per_magnetic_atom": 92}, {"order": "Co opposed to Mn (spins opposed in none of the Co–Co pairs at 2.42 Å, all of the Co–Mn pairs at 2.53 Å and all at 4.73 Å)", "energy_meV_per_magnetic_atom": 141}]}, "structure": {"origin_choice": 2, "cell": {"a": 4.129, "b": 6.656, "c": 5.621}, "sites": [["La", "2a", 0.25, 0.25, 0.127], ["Mn", "2b", 0.25, 0.75, 0.3298], ["Co", "4e", 0.25, 0.068, 0.5778]], "relaxed_in": "r²SCAN", "starting_structure": "a calculated one from the Alexandria database"}, "ground_state": {"method": "r²SCAN", "program": "dft", "energy_above_hull_meV_per_atom": 194}, "notes_on_the_results": {"notes": ["By their coarse meshes of k-points, the list's energies can be several meV off.", "The polarisation is averaged over about 0.1 eV, and is negative since it favours the minority spin.", "This is the lowest state found from 16 collinear starts. The list's distances and energies, per Mn or Co atom, are from rougher runs with fewer k-points, on the structure relaxed from parallel spins. With the two compared states relaxed and with the full k-points, the best other state lies 9.6 meV per Mn or Co atom higher. The list leaves out further states, from +99 up."]}}